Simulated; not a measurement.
{"property": "how strain changes a point defect's energies", "host": "L1₂ Al3Sc", "formula": "Al3Sc", "defect": "Si on a site of Sc", "symbol": "Si_Sc", "method": "Plane-wave PAW DFT, in a supercell of 108 sites with 6×6×6 k-points, Methfessel–Paxton smearing of 0.2 eV and the defect's own symmetry, at 0 K and without vibrations, dispersion or spin–orbit coupling. It started on that site and was rattled and relaxed, and no other site was searched. PBEsol relaxed the atoms to 0.005 eV/Å without strain, and to 0.01 at each strain of the series. r²SCAN and RPBE each moved the atoms again, without strain. Each method has its own lattice and elastic constants, and its cutoff's middle is 390 eV in PBEsol, 450 eV in r²SCAN and 390 eV in RPBE. Each relaxed cell was searched for lower electronic states of that symmetry. A strained one starts from the unstrained structure and magnetic order, so another form may come lower under strain. Dipoles come from the stress less the perfect supercell's, averaged over the defect's own symmetry.", "known_error": "On about 4×4×4 k-points the main method (PBEsol, or RPBE in Fe, Co and Ni) missed 63 measured volumes of solutes and vacancies in elemental metals by just over 25% of their mean size on average, with every clear sign right, which narrowly fails a mark that was set beforehand. It was worst in iron and for both vacancies that were checked, whose contractions came out about twice the measured ones. No compound was checked. The series' departures from straight lines depend on the k-mesh, and are unsure.", "definitions": "Strain and stress are positive in tension. The conventional cell's a lies along x and its b in the plane of x and y, and tensors are listed as xx, yy, zz, yz, xz and xy. The elastic dipole is minus the formation energy's slope in the strain, with the atoms' chemical potentials fixed. The relaxation volume is that energy's slope in the pressure, where 1 Å³ is 6.24 meV/GPa. It's the crystal's change of volume at a fixed number of sites. An atom's listed neighbours are only its nearest, and may leave out bonds that are over about a tenth longer. Under biaxial strain the crystal is a film on the named plane with a free face, and under uniaxial stress a bar along the named direction with free sides, both by linear elasticity. Planes or directions that are alike in PBEsol are listed apart where another method tells them apart. They may be alike only by chance. Otherwise that method's state has less symmetry, or a slight distortion was averaged away in PBEsol, and then which of them is singled out is arbitrary.", "notes": [], "host_crystal": {"space_group": "Pm-3m", "a_b_c_Å": {"PBEsol": [4.071, 4.071, 4.071], "r²SCAN": [4.086, 4.086, 4.086], "RPBE": [4.138, 4.138, 4.138]}, "volume_per_atom_Å3": {"PBEsol": 16.87, "r²SCAN": 17.06, "RPBE": 17.71}, "bulk_modulus_GPa": {"PBEsol": 92, "r²SCAN": 94, "RPBE": 83}, "elastic_constants_in_PBEsol_GPa": {"C11": 192, "C12": 42, "C44": 78}}, "structure_in_PBEsol": {"point_group_within_0.04_Å": "m", "in_words": "One Si has 12 Al at 2.77 to 2.87 Å, and lies on a site of Sc, which in the perfect crystal has 12 neighbours at a mean 2.88 Å.", "nearest_atoms_Å": ["Si 0.00 0.00 0.00", "Al 1.98 1.95 0.00", "Al -0.03 1.94 2.00", "Al -0.03 1.94 -2.00", "Al 1.97 -0.06 2.00", "Al 1.97 -0.06 -2.00", "Al -2.02 1.94 0.00", "Al -2.02 -0.06 1.99", "Al -2.02 -0.06 -1.99", "Al 1.97 -2.05 0.00", "Al -0.03 -2.05 -1.99", "Al -0.03 -2.05 1.99", "Al -2.02 -2.05 0.00"]}, "Bader_charges_and_volumes_in_PBEsol": "Si -0.96 e and 20.6 Å³; the perfect host's Al -0.36 e and 18.4 Å³; the perfect host's Sc +1.09 e and 12.2 Å³", "elastic_dipole_eV": {"PBEsol": [-0.4, -0.5, -0.4, 0.0, 0.0, 0.0], "r²SCAN": [-0.5, -1.1, -0.5, 0.0, 0.0, 0.0], "RPBE": [0.0, -0.7, 0.0, 0.0, 0.0, 0.0]}, "relaxation_volume_Å3": {"PBEsol": -0.8, "r²SCAN": -1.2, "RPBE": -0.4}, "slopes_of_the_formation_energy": {"meV_per_%_of_biaxial_strain": {"(0 0 1), (1 0 0)": {"PBEsol": 7, "r²SCAN": 14, "RPBE": 7}, "(0 1 0)": {"PBEsol": 7, "r²SCAN": 6, "RPBE": -3}}, "meV_per_%_of_strain_under_uniaxial_stress": {"[1 0 0], [0 0 1]": {"PBEsol": 3, "r²SCAN": 3, "RPBE": -1}, "[0 1 0]": {"PBEsol": 3, "r²SCAN": 9, "RPBE": 7}}}, "agreement_of_the_methods": "Each of the defect's volumes and slopes has 3 methods. Of the 3 that aren't close to zero, they agree on every sign, and their range is a median 66% of the largest size.", "series_in_PBEsol": {"hydrostatic_pressure": {"volume_change_%": [-1.5, 0.0, 1.5], "pressure_GPa": [1.42, 0.0, -1.33], "defect": {"change_in_formation_energy_meV": [-8, 0, 6], "mean_distance_from_Si_to_its_12_nearest_Al_Å": [2.808, 2.822, 2.836]}}, "biaxial_strain_on_(0 0 1)": {"strain_%": [-2.0, -1.0, 0.0, 1.0, 2.0], "stress_GPa": [-4.75, -2.26, 0.0, 2.05, 3.88], "volume_change_per_unit_strain": 1.56, "defect": {"change_in_formation_energy_meV": [-38, -13, 0, 2, -8], "mean_distance_from_Si_to_its_12_nearest_Al_Å": [2.794, 2.809, 2.822, 2.835, 2.87]}}, "uniaxial_stress_along_[1 0 0]": {"strain_%": [-1.0, 0.0, 1.0], "stress_GPa": [-1.79, 0.0, 1.74], "volume_change_per_unit_strain": 0.64, "defect": {"change_in_formation_energy_meV": [-6, 0, -2], "mean_distance_from_Si_to_its_12_nearest_Al_Å": [2.816, 2.822, 2.841]}}}, "run_times": ["PBEsol relaxation, in the DFT code (108 atoms): 12 s on 32 vCPUs (AMD EPYC).", "PBEsol relaxation and search for lower states of the perfect supercell, in the DFT code (108 atoms): 32 s on 32 vCPUs (AMD EPYC).", "PBEsol relaxation and search for lower states, in the DFT code (108 atoms): 280 s on 32 vCPUs (AMD EPYC).", "PBEsol relaxations and searches for lower states under strain of the perfect supercell, in the DFT code, 3 runs (108 atoms): 64 to 221 s each on 32 vCPUs (AMD EPYC).", "PBEsol relaxations and searches for lower states under strain, in the DFT code, 3 runs (108 atoms): 434 to 1,089 s each on 32 vCPUs (AMD EPYC).", "PBEsol relaxations and searches for lower states under strain, in the DFT code, in which at least one calculation stopped for want of memory (108 atoms): 242 s on 32 vCPUs (AMD EPYC).", "r²SCAN relaxation and search for lower states of the perfect supercell, in the DFT code (108 atoms): 53 s on 32 vCPUs (AMD EPYC).", "r²SCAN relaxation and search for lower states, in the DFT code (108 atoms): 546 s on 32 vCPUs (AMD EPYC).", "RPBE relaxation and search for lower states of the perfect supercell, in the DFT code (108 atoms): 46 s on 32 vCPUs (AMD EPYC).", "RPBE relaxation and search for lower states, in the DFT code (108 atoms): 245 s on 32 vCPUs (AMD EPYC)."]}